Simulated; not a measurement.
{"formula": "C7H12O4", "space_group": "P-1", "property": "electric field gradients and quadrupole couplings", "method": {"name": "r²SCAN+rVV10", "program": "dft", "known_error": "In our tests on 74 crystals, 83 quadrupole couplings of various elements lay typically 10% from the measured ones, and within 25% four times in five, though small ones can be far off."}, "notes": ["The gradients are for atoms at rest. Vzz is the tensor's principal value of largest size. A coupling is the size of eQVzz/h, for the isotope's tabulated quadrupole moment Q (Stone, IAEA, INDC(NDS)-0833, 2021). A site's number counts its element's sites in the structure's order.", "Our tests had no ²H. Where water or a CH₃, NH₃ or NH₄ group turns, a measured coupling is an average, and can be far smaller.", "The remaining notes are on the crystal's structure and ground state.", "In a crystal of molecules, the gap in r²SCAN+rVV10 was typically 35 to 45% narrower than by G₀W₀ in our tests."], "caution": "Some of these results are doubtful; see the notes after them.", "values": {"sites": {"C1": {"Vzz_1e21_V_per_m2": 0.58, "asymmetry": 0.59}, "C2": {"Vzz_1e21_V_per_m2": 1.16, "asymmetry": 0.93}, "C3": {"Vzz_1e21_V_per_m2": 4.1, "asymmetry": 0.78}, "C4": {"Vzz_1e21_V_per_m2": -0.69, "asymmetry": 0.16}, "C5": {"Vzz_1e21_V_per_m2": -1.21, "asymmetry": 0.91}, "C6": {"Vzz_1e21_V_per_m2": -0.66, "asymmetry": 0.3}, "C7": {"Vzz_1e21_V_per_m2": 5.93, "asymmetry": 0.26}, "H1": {"Vzz_1e21_V_per_m2": 2.66, "asymmetry": 0.02, "isotope": "2H", "quadrupole_coupling_size_MHz": 0.184, "highest_NQR_line_MHz": 0.139}, "H2": {"Vzz_1e21_V_per_m2": 2.71, "asymmetry": 0.02, "isotope": "2H", "quadrupole_coupling_size_MHz": 0.187, "highest_NQR_line_MHz": 0.141}, "H3": {"Vzz_1e21_V_per_m2": 2.73, "asymmetry": 0.02, "isotope": "2H", "quadrupole_coupling_size_MHz": 0.189, "highest_NQR_line_MHz": 0.142}, "H4": {"Vzz_1e21_V_per_m2": 2.71, "asymmetry": 0.01, "isotope": "2H", "quadrupole_coupling_size_MHz": 0.187, "highest_NQR_line_MHz": 0.141}, "H5": {"Vzz_1e21_V_per_m2": 2.76, "asymmetry": 0.03, "isotope": "2H", "quadrupole_coupling_size_MHz": 0.191, "highest_NQR_line_MHz": 0.144}, "H6": {"Vzz_1e21_V_per_m2": 2.72, "asymmetry": 0.03, "isotope": "2H", "quadrupole_coupling_size_MHz": 0.188, "highest_NQR_line_MHz": 0.143}, "H7": {"Vzz_1e21_V_per_m2": 1.95, "asymmetry": 0.17, "isotope": "2H", "quadrupole_coupling_size_MHz": 0.135, "highest_NQR_line_MHz": 0.107}, "H8": {"Vzz_1e21_V_per_m2": 2.7, "asymmetry": 0.02, "isotope": "2H", "quadrupole_coupling_size_MHz": 0.186, "highest_NQR_line_MHz": 0.141}, "H9": {"Vzz_1e21_V_per_m2": 2.72, "asymmetry": 0.01, "isotope": "2H", "quadrupole_coupling_size_MHz": 0.188, "highest_NQR_line_MHz": 0.142}, "H10": {"Vzz_1e21_V_per_m2": 3.29, "asymmetry": 0.14, "isotope": "2H", "quadrupole_coupling_size_MHz": 0.228, "highest_NQR_line_MHz": 0.179}, "H11": {"Vzz_1e21_V_per_m2": 3.63, "asymmetry": 0.11, "isotope": "2H", "quadrupole_coupling_size_MHz": 0.251, "highest_NQR_line_MHz": 0.195}, "H12": {"Vzz_1e21_V_per_m2": 2.77, "asymmetry": 0.03, "isotope": "2H", "quadrupole_coupling_size_MHz": 0.191, "highest_NQR_line_MHz": 0.145}, "O1": {"Vzz_1e21_V_per_m2": 12.1, "asymmetry": 0.11, "Vzz_axis": "at 47° to the line to its nearest atom, an H", "isotope": "17O", "quadrupole_coupling_size_MHz": 7.46, "highest_NQR_line_MHz": 2.23}, "O2": {"Vzz_1e21_V_per_m2": -14.9, "asymmetry": 0.18, "Vzz_axis": "at 90° to its shortest bond (to C)", "isotope": "17O", "quadrupole_coupling_size_MHz": 9.2, "highest_NQR_line_MHz": 2.74}, "O3": {"Vzz_1e21_V_per_m2": -13.1, "asymmetry": 0.81, "Vzz_axis": "at 86° to the line to its nearest atom, an H", "isotope": "17O", "quadrupole_coupling_size_MHz": 8.09, "highest_NQR_line_MHz": 2.21}, "O4": {"Vzz_1e21_V_per_m2": -17.0, "asymmetry": 0.22, "Vzz_axis": "at 88° to its shortest bond (to C)", "isotope": "17O", "quadrupole_coupling_size_MHz": 10.5, "highest_NQR_line_MHz": 3.13}}}, "structure": {"cell": {"a": 6.72, "b": 6.7, "c": 8.303, "alpha": 82.55, "beta": 84.46, "gamma": 79.72}, "sites": [["C", "2i", -0.0095, 0.2193, 0.2284], ["C", "2i", 0.0286, 0.373, 0.3367], ["C", "2i", 0.1526, 0.9154, 0.6827], ["C", "2i", 0.1665, 0.5181, 0.2483], ["C", "2i", 0.1903, 0.0968, 0.1631], ["C", "2i", 0.3279, 0.2413, 0.0722], ["C", "2i", 0.3571, 0.4009, 0.1748], ["H", "2i", 0.0907, 0.6997, 0.8762], ["H", "2i", 0.1009, 0.2898, 0.4437], ["H", "2i", 0.1143, 0.5387, 0.6201], ["H", "2i", 0.0877, 0.6139, 0.1484], ["H", "2i", 0.1618, 0.9931, 0.0802], ["H", "2i", 0.2021, 0.62, 0.3298], ["H", "2i", 0.2836, 0.1439, 0.6996], ["H", "2i", 0.2667, 0.0057, 0.2652], ["H", "2i", 0.2555, 0.3217, 0.9637], ["H", "2i", 0.4526, 0.3911, 0.6689], ["H", "2i", 0.4623, 0.7707, 0.4542], ["H", "2i", 0.4761, 0.1597, 0.032], ["O", "2i", 0.1858, 0.0586, 0.7666], ["O", "2i", 0.2323, 0.8931, 0.5459], ["O", "2i", 0.4146, 0.2923, 0.6046], ["O", "2i", 0.4739, 0.5695, 0.802]], "relaxed_in": "r²SCAN+rVV10", "starting_structure": "a measured one from the Crystallography Open Database"}, "ground_state": {"method": "r²SCAN+rVV10", "program": "dft", "energy_above_hull_meV_per_atom": 111, "magnetic_order": "none"}, "notes_on_the_results": {"notes": ["By Löwdin's projections, O2's p orbital along the axis of Vzz holds 1.84 electrons, and the two across it 1.49 each on average; O3's p orbital along the axis of Vzz holds 1.93 electrons, and the two across it 1.57 each on average; O4's p orbital along the axis of Vzz holds 1.84 electrons, and the two across it 1.45 each on average. These counts move charge from anions to cations, so they compare only between sites with like neighbours, and to about 0.03 electron. In our tests such counts followed large changes of a gradient, but not always those of about 10%.", "Where the asymmetry is near 1, Vzz's sign and axis say little.", "The remaining notes are on the crystal's structure and ground state.", "Its volume ends 10% smaller and its cell's b ends 7% shorter than in the measured structure from which it began. The calculation leaves out thermal and zero-point expansion."]}, "run_times": {"this_property": ["r²SCAN+rVV10 single point with electric field gradients (46 atoms, 120 k-points): 12 s on 16 vCPUs (AMD EPYC).", "r²SCAN+rVV10 single point (46 atoms, 120 k-points): 35 s on 16 vCPUs (Intel Xeon).", "Together these used 13 vCPU-minutes."]}}